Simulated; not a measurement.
{"formula": "BaYb2Sb2", "space_group": "P-3m1", "property": "band gap", "method": {"name": "HSE06, without phonons or spin–orbit coupling, but for the values that name the coupling", "program": "dft", "known_error": "In our tests on two compounds of divalent ytterbium, HSE06's gap without spin–orbit coupling was 0.3 and 0.85 eV narrower than the measured one."}, "notes": ["The change that spin–orbit coupling makes to the gap is from HSE06 made self-consistent with it.", "HSE06 puts ytterbium's filled 4f levels too high, so a gap that starts from them is too narrow, and far too narrow with the coupling.", "The remaining notes are on the crystal's structure and ground state.", "r²SCAN binds trivalent Yb too weakly, by about 0.6 eV for each Yb atom beyond its usual error, and divalent YbCl₂ by 0.4, in our tests against measurement."], "caution": "The crystal's structure or ground state is in some doubt; see the notes after the results.", "structure": {"cell": {"a": 5.102, "c": 8.35}, "sites": [["Ba", "1a", 0, 0, 0], ["Yb", "2d", "1/3", "2/3", 0.3676], ["Sb", "2d", "1/3", "2/3", 0.7471]], "relaxed_in": "r²SCAN+rVV10", "starting_structure": "a calculated one from the Open Quantum Materials Database"}, "values": {"band_gap_eV": 1.44, "gap_type": "indirect", "valence_top_at": "Γ", "conduction_bottom_at": "M", "least_direct_gap_eV": 1.5, "least_direct_gap_at": "M", "band_gap_with_spin_orbit_eV": 0.96, "gap_type_with_spin_orbit": "indirect, but nearly direct", "least_direct_gap_with_spin_orbit_eV": 0.97}, "ground_state": {"method": "r²SCAN+rVV10", "program": "dft", "energy_above_hull_meV_per_atom": 58, "band_gap_eV": 0.0, "band_gap_with_spin_orbit_eV": 0.0, "magnetic_order": "none"}, "notes_on_the_results": {"notes": ["The structure was relaxed as a metal's, since r²SCAN+rVV10 leaves it no gap.", "The remaining notes are on the crystal's structure and ground state.", "r²SCAN puts ytterbium's filled 4f states too high, which often closes a gap. In that functional the crystal's electrons nearly fill whole bands, so the real one may well be a semiconductor.", "Spin–orbit coupling takes the ground state's density of states at the Fermi level from 0.90 to 15.93 per eV per atom. So large a change may come from a sharp peak, and is then unreliable."]}, "run_times": {"this_property": ["HSE06 single point with band energies (5 atoms, 108 k-points, bands at 5 k-points): 2.0 min on 16 vCPUs (Intel Xeon).", "r²SCAN+SOC single point with band energies (5 atoms, 196 k-points, with a search for the band edges over many further k-points): 14 s on 16 vCPUs (Intel Xeon).", "HSE06+SOC single point with band energies, 2 runs (5 atoms, 108 k-points): 14 min (bands at 2 k-points) and 30 min (bands at 6 k-points) on 16 vCPUs (Intel Xeon).", "r²SCAN single point, 3 runs (5 atoms): from 8 s (75 k-points) to 21 s (576 k-points) on 4 vCPUs (Intel Xeon), summing to 41 s.", "r²SCAN single point with band energies (5 atoms, 288 k-points, bands at 174 k-points): 37 s on 4 vCPUs (Intel Xeon).", "Together these used 12 vCPU-hours."]}}